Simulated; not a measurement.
{"formula": "Sc6Ru7Al16", "space_group": "Fm-3m", "property": "surface energy and work function", "of": {"face": "(1 1 1)", "terminations": ["3 Al, with Ru4Al2 at 0.86 Å beneath it as cut", "3 Sc, with 3 Al at 0.33 Å beneath it as cut"]}, "method": {"name": "r²SCAN on a slab", "program": "dft", "known_error": "In our r²SCAN tests, work functions were 0.2 eV too low on average and up to 0.7 (37 faces of 16 crystals), and five elements' mean surface energies within 21% of measurement; compounds' are untested."}, "notes": ["The surface stress is rough: in our test on one face of a metal, it went from 0.8 to 1.9 N/m with the mesh and the thickness.", "The cut breaks 18.3 Al–Al (2.75 to 2.97 Å), 18.3 Sc–Al (2.93 to 2.95 Å), 10.7 Ru–Al (2.51 to 2.70 Å) and 9.1 Sc–Ru (3.12 Å) bonds per nm², for the two new faces together.", "The slab's two sides differ, so its energy and stress are their means, and any pair of numbers is in the order of the terminations.", "The slab is bare and stoichiometric. A learned potential (PET-OMat) chose its cut and starting positions, from which r²SCAN relaxed it, with its middle held. A reconstruction may have been missed, and no other thickness was tried."], "values": {"mean_surface_energy_J_per_m2": 1.79, "work_function_eV": [4.37, 3.48], "mean_tensile_surface_stress_averaged_over_directions_N_per_m": 1.6, "outer_atoms_move_out_from_slab_middle_A": [{"Al": -0.15}, {"Sc": -0.23}]}, "structure": {"cell": {"a": 12.315}, "sites": [["Sc", "24e", 0.289, 0, 0], ["Ru", "4a", 0, 0, 0], ["Ru", "24d", 0, 0.25, 0.25], ["Al", "32f", 0.1205, 0.1205, 0.1205], ["Al", "32f", 0.3351, 0.3351, 0.3351]], "relaxed_in": "r²SCAN", "starting_structure": "a calculated one from the Materials Project", "slab": {"atoms": 58, "thickness_A": 14.2, "surface_cell": {"a": 8.71, "b": 8.71, "gamma": 120.0}}}, "ground_state": {"method": "r²SCAN", "program": "dft", "energy_above_hull_meV_per_atom": 11, "magnetic_order": "none"}, "notes_on_the_results": {"notes": ["Another cut of this face gives 1.88 J/m², as the mean of its two sides."]}, "run_times": {"this_property": ["The learned potential PET-OMat, first guess at the structure, which DFT may not use (29 atoms): 8 s on 4 vCPUs (AMD EPYC).", "The learned potential PET-OMat, screening and relaxations of candidate slabs, 4 runs: from 73 s (at most 112 atoms, 1 face) to 3.3 min (at most 200 atoms, 4 faces) on 16 vCPUs (AMD EPYC), summing to 8.5 min.", "r²SCAN relaxation in a fixed cell, 4 runs (cell with vacuum): from 41 s (58 atoms, 25 k-points, 6 steps) to 89 s (87 atoms, 15 k-points, 6 steps) on 16 vCPUs (AMD EPYC), summing to 3.9 min.", "r²SCAN single point, 4 runs (cell with vacuum): from 34 s (58 atoms, 49 k-points) to 98 s (87 atoms, 35 k-points) on 16 vCPUs (AMD EPYC), summing to 3.7 min.", "r²SCAN single point, 3 runs (29 atoms): from 1.9 min (539 k-points) to 3.6 min (525 k-points) on 4 vCPUs, summing to 8.3 min.", "r²SCAN relaxation in a fixed cell, 2 runs (cell with vacuum, 5 steps): 48 s (58 atoms, 25 k-points) and 2.3 min (87 atoms, 15 k-points) on 16 vCPUs (AMD EPYC).", "r²SCAN single point, 2 runs (cell with vacuum): 42 s (58 atoms, 49 k-points) and 3.0 min (87 atoms, 35 k-points) on 16 vCPUs (AMD EPYC).", "Together these used 6.7 vCPU-hours.", "These runs were for 6 cuts of its faces together."]}}